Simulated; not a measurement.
{"formula": "Zn4Si2O7(OH)2·H2O", "space_group": "Imm2", "property": "the elastic constants, and the bulk, shear and Young's moduli", "method": {"name": "small strains, starting from the crystal as relaxed in BLYP", "program": "our DFT code", "run_in": "BLYP", "as_run": ["Our DFT code strained the relaxed crystal, in BLYP."], "in_general": "The cell is strained slightly along each independent direction, its atoms are relaxed, and the elastic constants are read from the stresses, in the ground state's own method and magnetic order. The moduli are Hill's means for a dense polycrystal at 0 K. They say how a perfect crystal gives at first, and nothing of when it yields or breaks. Our DFT code, VASP or ABINIT gives the forces and stresses, and our own scripts fit the constants to them. Outside our DFT code they also relax the atoms, and they correct VASP's stress for its cutoff."}, "notes": ["Our DFT code strained the relaxed crystal, in BLYP."], "structure": {"cell": {"a": 8.606, "b": 10.911, "c": 5.231}, "sites": [["Zn", "8e", 0.2017, 0.1643, 0], ["H", "4c", 0.3737, 0, 0.1662], ["H", "4c", 0.4121, 0, 0.6453], ["Si", "4d", 0, 0.1467, 0.5061], ["O", "2a", 0, 0, 0.581], ["O", "2b", 0, 0.5, 0.0269], ["O", "4c", 0.3002, 0, 0.0244], ["O", "4d", 0, 0.1687, 0.1959], ["O", "8e", 0.1579, 0.2055, 0.6355]], "relaxed_in": "BLYP", "starting_structure": "a measured one from the Crystallography Open Database"}, "values": {"bulk_modulus_in_GPa": 75, "shear_modulus_in_GPa": 25, "Young's_modulus_in_GPa": 68}, "notes_on_the_results": {"notes": ["Elastic constants in GPa (atoms relaxed under strains of about 1%, x along a and y in the plane of a and b): C₁₁ = 104, C₁₂ = 73.2, C₁₃ = 45.9, C₂₂ = 134, C₂₃ = 47.1, C₃₃ = 115, C₄₄ = 18.3, C₅₅ = 26.4, C₆₆ = 24.6.", "A polycrystal, by Hill's mean: bulk modulus 75.2 GPa, shear modulus 25.4 GPa, Young's modulus 68.5 GPa, Poisson's ratio 0.35."]}, "run_times": {"this_calculation": ["Our DFT code, BLYP relaxation in a fixed cell for the elastic constants, 7 runs (20 atoms, 96 k-points): from 4 s (1 step) to 83 s (7 steps) on 16 vCPUs, summing to 3.9 min."]}}